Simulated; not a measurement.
{"formula": "CoIr2Al4", "space_group": "R-3m", "property": "relaxed structure and formation energy", "method": {"name": "r²SCAN", "program": "our DFT code", "known_error": "On magnetic metals in our tests, it missed measured formation enthalpies by 0.08 eV per atom and volumes by 2% on average. Its competing phases and elements may have used any of our builds. Put on one zero, their energies agreed within 0.13 meV per atom in nine of ten, but about one magnetic run in fifty ended in another state."}, "notes": ["A learned potential took the relaxation's first steps, and DFT finished it. No distortion of lower symmetry was looked for, except any that an order of spins or orbitals brings, so the crystal may be unstable against one.", "The values with spin–orbit coupling rest on a further run, with no atom moved and the spins started along c. All the others leave it out. In our tests on six compounds, our DFT code and VASP differed by 0.01 eV per atom on average in the coupling's effect on the formation energy.", "The hull is built from a list of measured and predicted phases of these elements, in the same method. Most of those were relaxed by a learned potential and then loosely by DFT, which in a few left the potential's cell as it was.", "In our tests the cohesive energies of 22 transition metals missed by 0.4 eV per atom on average, and a compound carries its elements' errors in proportion.", "The states at the Fermi level are averaged over about 0.1 eV.", "A label such as Al1 counts that element's sites, in the structure's order.", "The formation energy is relative to ferromagnetic fcc Co (lower in r²SCAN than its usual form), fcc Ir and fcc Al.", "Our list of phases has no other structure of this formula, so none was compared.", "r²SCAN puts the magnetic metals Cr, Fe and Co too low in energy beside many of their compounds, so one that has been made can seem unstable, most of all where that element is among its competing phases. In our tests, the formation energies of CoSb, Co₂P, Zr₂Co, HfCo₂, FeGe, FeSi and Cr₃Si lay about 0.1 to 0.2 eV per atom above measured ones, but those of Pt's alloys with Cr or Fe (CrPt₃, FePt, FePt₃ and Fe₃Pt) lay about as far below.", "r²SCAN can give a metal moments that are too large, or that the real one lacks, and can choose the wrong order."], "values": {"formation_energy_eV_per_atom": -0.791, "energy_above_hull_meV_per_atom": 53, "cohesive_energy_eV_per_atom": 5.55, "band_gap_eV": 0.0, "states_at_fermi_level_per_eV_per_atom": 0.45, "unenhanced_sommerfeld_coefficient_mJ_per_K2_per_mol_of_atoms": 1.06, "density_g_per_cm3": 9.1, "volume_Å3_per_atom": 14.38, "magnetic_order": "ferromagnetic", "kind_of_order_is_decided_in_this_method": true, "net_moment_μB_per_formula_unit": 0.98, "formation_energy_with_spin_orbit_eV_per_atom": -0.78, "band_gap_with_spin_orbit_eV": 0.0, "states_at_fermi_level_with_spin_orbit_per_eV_per_atom": 0.45, "dimensions_of_bonding": 3, "is_polar": false, "nearest_neighbours_Å": {"Ir–Al": 2.49, "Co–Al": 2.57}, "neighbours": {"Co": "8 Al (2 at 2.57 and 6 at 2.60 Å) and 6 Ir at 2.89 Å", "Ir": "8 Al at 2.49 to 2.60 Å and 3 Co at 2.89 Å", "Al1": "4 Ir (1 at 2.52 and 3 at 2.60 Å), 1 Co at 2.57 Å and 6 Al (3 at 2.86 and 3 at 2.89 Å)", "Al2": "4 Ir (3 at 2.49 and 1 at 2.56 Å), 3 Co at 2.60 Å and 3 Al at 2.89 Å"}, "shortest_distances_of_other_pairs_Å": {"Ir–Ir": 3.99}, "lowest_mixture_of_other_formulas": [{"formula": "CoIrAl2", "space_group": "Fm-3m", "share_of_atoms": 0.571, "formation_energy_eV_per_atom": -0.816, "structure_is_from": "the Materials Project"}, {"formula": "IrAl2", "space_group": "Cmcm", "share_of_atoms": 0.429, "formation_energy_eV_per_atom": -0.881, "structure_is_by_analogy": true}], "energy_above_that_mixture_meV_per_atom": 53}, "structure": {"cell": {"a": 4.173, "c": 20.022}, "sites": [["Co", "3a", 0, 0, 0], ["Ir", "6c", 0, 0, 0.254], ["Al", "6c", 0, 0, 0.1284], ["Al", "6c", 0, 0, 0.3818]], "relaxed_in": "r²SCAN", "before_relaxation": {"source": "a calculated one from the Alexandria database", "space_group": "R-3m", "cell": {"a": 4.199, "c": 20.086}, "sites": [["Co", "3a", 0, 0, 0], ["Ir", "6c", 0, 0, 0.2541], ["Al", "6c", 0, 0, 0.1281], ["Al", "6c", 0, 0, 0.382]]}}, "run_times": {"relaxation_and_ground_state": ["The learned potential PET-OMat, first guess at the structure, which DFT may not use (7 atoms): 11 s on 4 vCPUs (AMD EPYC).", "Our DFT code, r²SCAN single point, 8 runs: from 6 s (7 atoms, 338 k-points, light settings) to 23 s (7 atoms, 864 k-points, spin-polarised) on 4 vCPUs (Intel Xeon), summing to 96 s.", "Our DFT code, r²SCAN single point, 9 runs (spin-polarised): from 7 s (7 atoms, 1,600 k-points, light settings) to 94 s (28 atoms, 400 k-points) on 16 vCPUs (AMD EPYC), summing to 4.2 min.", "Our DFT code, r²SCAN relaxation, 3 runs (spin-polarised): from 6 s (7 atoms, 392 k-points, 5 steps) to 50 s (14 atoms, 800 k-points, 5 steps) on 16 vCPUs, summing to 1.7 min.", "Our DFT code, r²SCAN single point with band energies (7 atoms, 1,600 k-points, bands at 213 k-points, spin-polarised): 27 s on 16 vCPUs (Intel Xeon).", "Our DFT code, r²SCAN single point with density of states (7 atoms, 196 k-points, 1,568-point k-mesh for the density of states, spin-polarised): 7 s on 16 vCPUs (Intel Xeon).", "Our DFT code, r²SCAN+SOC single point with density of states (7 atoms, 196 k-points, 1,568-point k-mesh for the density of states): 13 s on 16 vCPUs (AMD EPYC).", "Together these used 1.9 vCPU-hours."]}}